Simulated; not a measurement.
{"title": "HCl turning NH₂ into NH₃, on aminated monoclinic HfO₂(001), with 3.8 bridging NH₂ and 3.8 bridging OH per nm²", "sort": "an anion's removal by an acid", "process": "chemical etching, by neutral molecules or atoms in a vacuum, with no ions, light or solvent", "equation": "*Hf + *NH₂ + HCl(g) → *Hf–Cl + NH₃(g)", "notation": "A star marks an atom that is bound to the rest of the solid, a dot a dangling bond, and (g) one molecule or atom in the gas.", "surface": "aminated monoclinic HfO₂(001), with 3.8 bridging NH₂ and 3.8 bridging OH per nm².", "molecules": ["HCl, hydrogen chloride"], "series": [{"series": "A molecule parts over two of the surface's atoms (the proton's relay: none; the surface: aminated monoclinic HfO₂(001), with 3.8 bridging NH₂ and 3.8 bridging OH per nm²; the atoms to which its halves are drawn: Hf and NH₂)", "what_changes": "the etchant", "here": "HCl"}, {"series": "A molecule parts over two of the surface's atoms (the etchant: HCl; the surface: aminated monoclinic HfO₂(001), with 3.8 bridging NH₂ and 3.8 bridging OH per nm²; the atoms to which its halves are drawn: Hf and NH₂)", "what_changes": "the proton's relay", "here": "none"}, {"series": "A molecule parts over two of the surface's atoms (the etchant: HCl; the proton's relay: none; the atoms to which its halves are drawn: a cation and NH₂)", "what_changes": "the surface and its site", "here": "aminated monoclinic HfO₂(001), with 3.8 bridging NH₂ and 3.8 bridging OH per nm²; Hf and NH₂"}], "method": {"slab": "The slab was cut from the bulk crystal, with 4 trilayers, of which the lowest is held. NH₃ was split on it, at places that were sought with the learned potential PET-MAD and ranked in r²SCAN+rVV10. Its back has the same ending, which is held too. For this record DFT relaxed all but the 40 held atoms of the slab's 128 (Hf₃₂N₈H₂₄O₆₄), in a periodic cell of 10.18 by 10.37 Å at 90° (1.06 nm²) that is 27.5 Å high.", "dft": "Plane-wave PAW DFT, with a cutoff of 540 eV (around which the plane waves fade out), the Γ point alone, Gaussian smearing of 0.01 eV and a dipole correction. Each gas is one molecule in a box, at the same cutoff. Structures were converged on r²SCAN+rVV10's own forces, to 0.03 eV/Å unless a doubt says otherwise, by our optimiser, in which a learned potential only chooses the next point. Each energy is then a single point with a search for lower electronic states, magnetic ones included. The values in HSE06-D3(BJ), rev-vdW-DF2, RPBE and ωB97M-V are such single points on r²SCAN+rVV10's structures, and not those methods' own minima or saddles. RPBE has no dispersion term, so can put a state that dispersion binds, as it does a large adsorbed molecule, far too high. The values on a finer k-mesh are single points on the same structures.", "search": "Paths were searched with the potential PET-MAD (PET-MAD-S 1.6, learned from r²SCAN without spin), with D3(BJ) added. From 3 choices of reacting atoms it relaxed 155 poses with the bonds half made, tried to climb from 8 of them to saddles, and drove the bonds from 16 other starts, and found 7 paths, repeats included. The choices were of these sorts: over two bonded atoms; over two atoms that aren't bonded. One of the lowest paths was then tried in DFT. A lower path, or another reaction altogether, may exist. Any barrier between the gas and the path's start wasn't searched for in DFT. Beside those counts, a second search from 23 new starts, with another learned potential, offered DFT one further path. The lowest product was also sought by a second search, from new starts.", "zero_point_terms": "They are harmonic, from the vibrations of 13 atoms at and around the reacting bonds, with all the others held."}, "known_errors": ["This sort of step hasn't been checked against measurements. Where 17 saddles from the same search were set against experiments, mostly for small molecules on silicon and metals, r²SCAN+rVV10's energy from the gas was off by 0.38 eV on average (70% of their mean size), and too low in 16.", "In a random 44 steps with a whole barrier, a harder search from another seed moved that by a mean 0.04 eV (3%), and lowered no highest saddle by over 0.05 eV, but in two it found only a barrier 0.3 or 0.5 eV (5 or 48%) higher. Of eight with a partial or stray path, it lowered one by 1.05 eV (75% of those barriers' mean). Of 11 with no barrier, it gave a saddle in one. ", "Energies are electronic ones, extrapolated to no smearing, with no zero-point, thermal or entropy terms and no spin–orbit coupling. They hold for this slab and coverage, and the slab's size wasn't varied for this case."], "reacting_bonds": {"mechanism_searched": "The molecule's Cl goes to Hf. Its H goes to NH₂, which leaves as NH₃.", "site_and_mechanism": "over two bonded atoms", "bonds_to_form": ["Hf101–Cl129", "N117–H130"], "bonds_to_break": ["Cl129–H130"], "bonds_free_to_break_or_stay": ["N117–Hf98", "N117–Hf101"]}, "outcome": "No barrier was found along this path. DFT followed it downhill to the reacted state. It starts 0.13 eV below the reactants apart, with the gas's nearest atom 2.5 Å from one of the surface's. The gas can also stay whole, as the adsorbed complex, and the barrier from that is unknown. The step's largest rise is from the path's end to the products apart.", "values": [{"quantity": "barrier from the path's start to its end", "definition": "No saddle was found, in r²SCAN+rVV10. The other methods didn't test that.", "eV": {"r²SCAN+rVV10": 0.0}}, {"quantity": "largest rise", "definition": "Each method's own largest rise from one state to a later one, between the reactants and the products, among the states that it calculated. In r²SCAN+rVV10 it's from the path's end to the products apart. In r²SCAN+rVV10 its surface after the step lies 0.38 eV above the lowest product found, so a better way to the gas may need up to that much less.", "eV": {"r²SCAN+rVV10": 1.24, "HSE06-D3(BJ)": 1.18, "rev-vdW-DF2": 1.06, "RPBE": 0.28, "ωB97M-V": 1.27, "r²SCAN+rVV10 on a finer k-mesh": 1.25}, "agreement": "The slab's 4 methods with dispersion span 0.21 eV, or 17% of r²SCAN+rVV10's value.", "zero_point_term_to_add_eV": {"r²SCAN+rVV10": -0.13}}, {"quantity": "adsorption energy", "definition": "The energy of the adsorbed complex less that of the reactants apart. It's negative where the gas binds, before it reacts. Only places near the reacting sites were searched.", "eV": {"r²SCAN+rVV10": -0.34, "HSE06-D3(BJ)": -0.37, "rev-vdW-DF2": -0.3, "RPBE": 0.03, "ωB97M-V": -0.26, "r²SCAN+rVV10 on a finer k-mesh": -0.34}, "agreement": "The slab's 4 methods with dispersion agree on the sign, and span 0.11 eV, or 32% of r²SCAN+rVV10's value.", "zero_point_term_to_add_eV": {"r²SCAN+rVV10": 0.06}}, {"quantity": "reaction energy", "definition": "The energy of the products apart less that of the reactants apart. It's negative where the step releases energy. The surface after was relaxed from this path's end, and may not be in its lowest form.", "eV": {"r²SCAN+rVV10": -0.2, "HSE06-D3(BJ)": -0.29, "rev-vdW-DF2": -0.22, "RPBE": -0.6, "ωB97M-V": -0.18, "r²SCAN+rVV10 on a finer k-mesh": -0.21}, "agreement": "The slab's 4 methods with dispersion agree on the sign, and span 0.11 eV, or 55% of r²SCAN+rVV10's value. RPBE, without dispersion, has the same sign as r²SCAN+rVV10.", "zero_point_term_to_add_eV": {"r²SCAN+rVV10": 0.04}}, {"quantity": "reaction energy to the lowest product found", "definition": "The same equation's energy, to the lowest product of a separate search over sites and conformers, which a learned potential proposed and DFT relaxed. No path to that product was calculated. This case's series take this value. Its route or site: over two bonded atoms. In it Hf98 is bonded to O115, O93, O106, O89, O83, O87 and Cl129; Hf101 is bonded to O114, O95, O89, O107, O88 and Cl129; Cl129 is bonded to Hf101 and Hf98.", "eV": {"r²SCAN+rVV10": -0.58, "HSE06-D3(BJ)": -0.63, "rev-vdW-DF2": -0.54, "RPBE": -0.58, "ωB97M-V": -0.57, "r²SCAN+rVV10 on a finer k-mesh": -0.58}, "agreement": "The slab's 4 methods with dispersion agree on the sign, and span 0.09 eV, or 16% of r²SCAN+rVV10's value. RPBE, without dispersion, has the same sign as r²SCAN+rVV10."}, {"quantity": "reaction energy before anything leaves", "definition": "The energy of the path's end less that of the reactants apart.", "eV": {"r²SCAN+rVV10": -1.45, "HSE06-D3(BJ)": -1.46, "rev-vdW-DF2": -1.28, "RPBE": -0.88, "ωB97M-V": -1.45, "r²SCAN+rVV10 on a finer k-mesh": -1.46}, "agreement": "The slab's 4 methods with dispersion agree on the sign, and span 0.18 eV, or 12% of r²SCAN+rVV10's value. RPBE, without dispersion, has the same sign as r²SCAN+rVV10.", "zero_point_term_to_add_eV": {"r²SCAN+rVV10": 0.18}}, {"quantity": "desorption energy of what leaves", "definition": "The energy of the products apart less that of the path's end. It includes the surface's relaxation afterwards, and no barrier to it was searched for. In r²SCAN+rVV10 its surface after the step lies 0.38 eV above the lowest product found, so a better way to the gas may need up to that much less.", "eV": {"r²SCAN+rVV10": 1.24, "HSE06-D3(BJ)": 1.18, "rev-vdW-DF2": 1.06, "RPBE": 0.28, "ωB97M-V": 1.27, "r²SCAN+rVV10 on a finer k-mesh": 1.25}, "agreement": "The slab's 4 methods with dispersion agree on the sign, and span 0.21 eV, or 17% of r²SCAN+rVV10's value. RPBE, without dispersion, has the same sign as r²SCAN+rVV10.", "zero_point_term_to_add_eV": {"r²SCAN+rVV10": -0.13}}], "states": {"about": "All of these are r²SCAN+rVV10's, unless a key names another method. An atom's number is its place in the cell, and a bonded neighbour is any atom within about 1.3 times the sum of the covalent radii, which at a saddle can be a mere contact. Energies count from the surface before the step, with any arriving gas far away. Stiff vibrations are the harmonic ones above 1300 cm⁻¹, of the atoms around the reacting bonds alone. A slab's gap and edges are those of the whole thin slab at its k-points, surface states and underside included, so they aren't the material's own. Where a molecule has no bound empty level, its LUMO is a state of its box. The dipole is the whole cell's, and is positive where its positive end is on top.", "in_order": [{"state": "the surface before the step", "is": "a minimum", "lengths_Å": {"N117–Hf98": 2.3, "N117–Hf101": 2.2}, "stiff_vibrations_per_cm": [1563, 3121, 3500, 3581], "bonded_neighbours_Å": {"Hf98": "O115 2.02, O93 2.05, O106 2.17, O89 2.20, O83 2.22, O87 2.27, N117 2.30", "Hf101": "O114 1.98, O89 2.05, O95 2.06, O107 2.14, O88 2.20, N117 2.20", "N117": "H121 1.01, H126 1.01, Hf101 2.20, Hf98 2.30"}, "bader_charges_e": {"Hf98": 2.7, "Hf101": 2.66, "N117": -1.33}, "gap_eV": {"r²SCAN+rVV10": 4.27, "HSE06-D3(BJ)": 5.37}, "band_edges_from_the_vacuum_eV": {"r²SCAN+rVV10": {"highest_filled": -6.02, "lowest_empty": -1.75}, "HSE06-D3(BJ)": {"highest_filled": -6.7, "lowest_empty": -1.33}}, "dipole_e_Å": -0.01}, {"state": "the arriving gas", "is": "a molecule of HCl", "lengths_Å": {"Cl129–H130": 1.28}, "stiff_vibrations_per_cm": [2974], "bonded_neighbours_Å": {"Cl129": "H130 1.28", "H130": "Cl129 1.28"}, "bader_charges_e": {"Cl129": -0.29, "H130": 0.29}, "homo_lumo_gap_eV": {"r²SCAN+rVV10": 7.77, "HSE06-D3(BJ)": 8.29}}, {"state": "the adsorbed complex", "is": "a minimum off the path, the lowest that was found with the gas whole, which may lie at another site", "energy_eV": -0.34, "lengths_Å": {"Cl129–H130": 1.33, "H130–O107": 1.73, "H130–Hf101": 3.12}, "stiff_vibrations_per_cm": [1565, 2318, 2884, 3502, 3573], "bonded_neighbours_Å": {"Hf101": "O114 1.97, O89 2.05, O95 2.06, O107 2.17, O88 2.20, N117 2.20", "O107": "H110 1.01, Hf101 2.17, Hf100 2.23", "Cl129": "H130 1.33", "H130": "Cl129 1.33"}, "bader_charges_e": {"Hf101": 2.65, "O107": -1.34, "Cl129": -0.44, "H130": 0.38, "sum over the atoms from the gas": -0.06}, "gap_eV": {"r²SCAN+rVV10": 4.26, "HSE06-D3(BJ)": 5.36}, "dipole_e_Å": -0.36}, {"state": "the path's start", "is": "no minimum, but the point from which DFT's free relaxation began, as the potential's search placed it", "energy_eV": -0.13, "lengths_Å": {"Hf101–Cl129": 4.87, "N117–H130": 2.83, "Cl129–H130": 1.28, "N117–Hf98": 2.34, "N117–Hf101": 2.21}}, {"state": "the path's end", "is": "a minimum", "energy_eV": -1.45, "lengths_Å": {"Hf101–Cl129": 2.64, "N117–H130": 1.02, "Cl129–H130": 2.51, "N117–Hf98": 3.19, "N117–Hf101": 2.4}, "stiff_vibrations_per_cm": [1638, 1650, 3322, 3440, 3494, 3552], "bonded_neighbours_Å": {"Hf98": "O93 1.99, O115 2.01, O106 2.10, O83 2.13, O89 2.15, O87 2.21", "Hf101": "O114 1.99, O95 2.01, O89 2.13, O107 2.17, O88 2.31, N117 2.40, Cl129 2.64", "N117": "H126 1.02, H130 1.02, H121 1.02, Hf101 2.40", "Cl129": "Hf101 2.64", "H130": "N117 1.02"}, "bader_charges_e": {"Hf98": 2.7, "Hf101": 2.67, "N117": -1.2, "Cl129": -0.75, "H130": 0.42}, "gap_eV": {"r²SCAN+rVV10": 4.08, "HSE06-D3(BJ)": 5.11}, "dipole_e_Å": -0.24}, {"state": "the surface after the step", "is": "a minimum", "lengths_Å": {"Hf101–Cl129": 2.53}, "stiff_vibrations_per_cm": [3612], "bonded_neighbours_Å": {"Hf98": "O115 1.99, O93 1.99, O106 2.10, O89 2.14, O83 2.16, O87 2.22", "Hf101": "O95 1.96, O114 1.97, O89 2.12, O107 2.14, O88 2.29, Cl129 2.53", "Cl129": "Hf101 2.53"}, "bader_charges_e": {"Hf98": 2.69, "Hf101": 2.64, "Cl129": -0.72}, "gap_eV": {"r²SCAN+rVV10": 4.12, "HSE06-D3(BJ)": 5.18}, "band_edges_from_the_vacuum_eV": {"r²SCAN+rVV10": {"highest_filled": -6.7, "lowest_empty": -2.58}, "HSE06-D3(BJ)": {"highest_filled": -7.36, "lowest_empty": -2.18}}, "dipole_e_Å": -0.49}, {"state": "the leaving gas", "is": "a molecule of NH₃", "lengths_Å": {"N117–H130": 1.01}, "stiff_vibrations_per_cm": [1669, 1669, 3474, 3592, 3592], "bonded_neighbours_Å": {"N117": "H121 1.01, H130 1.01, H126 1.01", "H130": "N117 1.01"}, "bader_charges_e": {"N117": -1.05, "H130": 0.35}, "homo_lumo_gap_eV": {"r²SCAN+rVV10": 6.23, "HSE06-D3(BJ)": 6.76}}]}, "structures": {"about": "Positions in Å of the reacting groups and the atoms that hold them, with the vacuum along +z. The minima and saddles are r²SCAN+rVV10's. The slab is periodic in its plane, so two bonded atoms may be printed a cell apart.", "the path's start": "O83 5.98 8.65 14.04; O87 7.80 6.46 14.62; O88 7.80 11.65 14.62; O89 8.28 9.13 14.92; O93 4.97 7.00 15.75; O95 10.05 12.18 15.76; Hf98 6.77 7.95 15.99; Hf101 8.84 10.59 16.24; O106 5.62 9.64 16.70; O107 10.70 9.64 16.71; O114 7.41 11.60 17.15; O115 7.41 6.42 17.15; N117 8.08 9.02 17.60; H121 8.71 8.30 17.92; H126 7.49 9.28 18.38; Cl129 9.85 10.49 21.01; H130 9.23 10.09 19.95", "the path's end": "O83 5.99 8.63 13.98; O87 7.78 6.46 14.62; O88 7.83 11.68 14.65; O89 8.26 9.15 15.11; O93 4.94 6.95 15.69; O95 10.09 12.14 15.66; Hf98 6.68 7.92 15.86; Hf101 8.92 10.70 16.43; O106 5.73 9.58 16.73; O107 10.73 9.55 16.70; O114 7.27 11.56 17.12; O115 7.53 6.66 17.18; N117 8.37 9.20 18.23; H121 8.23 8.19 18.14; H126 7.60 9.59 18.77; Cl129 9.94 11.75 18.63; H130 9.21 9.35 18.79"}, "run_times": ["search for the step's paths with the learned potential PET-MAD and D3(BJ) (130 atoms): 2,370 s on 16 vCPUs (AMD EPYC).", "starts for a second search with the learned potential PET-MAD and D3(BJ) (130 atoms): 310 s on 8 vCPUs (AMD EPYC).", "searches for saddles and their ends with a learned potential, and not DFT (130 atoms): 17 s on one shared H100.", "single points on a second search's paths with the learned potential PET-MAD and D3(BJ) (130 atoms): 111 s on 4 vCPUs (AMD EPYC).", "r²SCAN+rVV10 relaxation, with the learned potential PET-MAD choosing the steps, 6 runs (126 to 130 atoms): 47 to 114 s each on 16 vCPUs (AMD EPYC, Intel Xeon).", "r²SCAN+rVV10 single point, with a search for lower electronic states, 10 runs (126 to 130 atoms): 131 to 396 s each on 16 vCPUs (AMD EPYC, Intel Xeon, Intel Xeon 6975P-C).", "r²SCAN+rVV10 relaxation of a molecule in the DFT code, with the learned potential PET-MAD choosing the steps, 3 runs (2 to 4 atoms): 11 to 26 s each on 8 vCPUs (AMD EPYC).", "r²SCAN+rVV10 single point of a molecule in the DFT code, with a search for lower electronic states, 5 runs (2 to 4 atoms): 15 to 44 s each on 8 vCPUs (AMD EPYC, Intel Xeon).", "r²SCAN+rVV10 search for saddles and their ends in the DFT code, with the learned potential PET-MAD choosing the steps (130 atoms): 301 s on 16 vCPUs (AMD EPYC).", "search for the lowest product with the learned potential PET-MAD and D3(BJ) (130 atoms): 210 s on 16 vCPUs (Intel Xeon).", "first guesses at the step's saddles with the learned potential PET-MAD and D3(BJ) (130 atoms): 314 s on 16 vCPUs (Intel Xeon).", "relaxations with a learned potential, and not DFT (126 atoms): 32 s on one shared H100.", "checks of the proposed structures with the learned potential PET-MAD and D3(BJ) (130 atoms): 43 s on 8 vCPUs (AMD EPYC).", "relaxations with the learned potential PET-MAD and D3(BJ) (126 atoms): 65 s on 8 vCPUs (AMD EPYC).", "rev-vdW-DF2 single point, with a search for lower electronic states, 2 runs (126 to 128 atoms): 40 to 61 s each on 16 vCPUs (AMD EPYC).", "RPBE single point, with a search for lower electronic states, 2 runs (126 to 128 atoms): 48 to 158 s each on 16 vCPUs (AMD EPYC, Intel Xeon).", "HSE06-D3(BJ) single point, with a search for lower electronic states, 2 runs (126 to 128 atoms): 19 to 27 s each on one H100.", "ωB97M-V single point, with a search for lower electronic states, 2 runs (126 to 128 atoms): 44 to 45 s each on one H100.", "rev-vdW-DF2 single point of a molecule in the DFT code, with a search for lower electronic states, 2 runs (2 to 4 atoms): 12 to 14 s each on 8 vCPUs (AMD EPYC).", "RPBE single point of a molecule in the DFT code, with a search for lower electronic states, 2 runs (2 to 4 atoms): 6 to 9 s each on 8 vCPUs (AMD EPYC).", "HSE06-D3(BJ) single point of a molecule in the DFT code, with a search for lower electronic states, 2 runs (2 to 4 atoms): 14 to 20 s each on 8 vCPUs (AMD EPYC).", "ωB97M-V single point of a molecule in the DFT code, with a search for lower electronic states, 2 runs (2 to 4 atoms): 33 to 42 s each on 8 vCPUs (AMD EPYC).", "rev-vdW-DF2 single points on 3 structures in the DFT code, with a search for lower electronic states (130 atoms): 255 s on 16 vCPUs (AMD EPYC).", "RPBE single points on 3 structures in the DFT code, with a search for lower electronic states (130 atoms): 165 s on 16 vCPUs (AMD EPYC).", "HSE06-D3(BJ) single points on 3 structures in the DFT code, with a search for lower electronic states (130 atoms): 54 s on one H200.", "ωB97M-V single points on 3 structures in the DFT code, with a search for lower electronic states (130 atoms): 147 s on one H200.", "r²SCAN+rVV10 single points on 3 structures in the DFT code, with a search for lower electronic states (130 atoms): 1,069 s on 16 vCPUs (AMD EPYC).", "r²SCAN+rVV10 force constants by finite differences in the DFT code, 4 runs (126 to 130 atoms): 443 to 1,772 s each on 16 vCPUs (AMD EPYC, Intel Xeon).", "r²SCAN+rVV10 force constants by finite differences in the DFT code, 2 runs (2 to 4 atoms): 27 to 55 s each on 8 vCPUs (AMD EPYC)."]}